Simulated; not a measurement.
{"fragment": "SiH4", "formula": "SiH4", "face": "NiSi(111)", "about": "Part of a network of reactions for the thermal atomic layer deposition of NiSi on itself. The slab was cut from the crystal at rev-vdW-DF2's lattice (a = 5.156, b = 3.364, c = 5.600 Å), and is 8.2 Å thick, with its lowest 57% of atoms held and Ni and Si outermost. In rev-vdW-DF2 it had the lowest surface energy, by only 1 to 3%, of 39 endings of 9 low-index faces that aren't polar, each in its smallest cell, at chemical potentials midway between those of the film's equilibria with its two neighbouring solids. In rev-vdW-DF2's tests of this slab with Cl, CO and an adatom, a finer k-mesh than the energies' moved an energy of adsorption by up to 0.01 eV (0.8%), a wider cell (where the site was the same) by 0.009 eV (0.7%), and more held layers by 0.03 eV (2.3%), where the percentages are of those energies' mean size.", "method": "Plane-wave PAW DFT. rev-vdW-DF2 made the structures and vibrations, from starts that learned potentials proposed, and r²SCAN+rVV10, optB88-vdW and RPBE are single points on those structures. optB88-vdW is close kin to rev-vdW-DF2, so their agreement shows little, and RPBE has no dispersion, so it binds large fragments too weakly. A star marks what is adsorbed. Each fragment is alone in its cell on a clean face, where a film that grows is crowded and rough. Energies are electronic, with no zero-point energy unless they say so. The slab is Ni42Si48, with its lowest 51 atoms held, in a cell of 1.16 nm² by 25 Å, with a dipole correction. Its k-mesh is 2×2 shifted for structures and 3×3 shifted for energies, which are extrapolated from a Gaussian smearing of 0.2 eV. Each energy had a search for lower electronic states. rev-vdW-DF2's also tested for a magnet, and the other methods have spin only where it found one. Free molecules and solids were relaxed in rev-vdW-DF2 too, in cells and meshes of their own, and each method has one cutoff for them and the slab. Atoms count as bonded within 1.22 times the sum of their covalent radii plus 0.1 Å, and hollows of different stacking aren't told apart. Wavenumbers are with the slab held still, so by the reduced mass the stretch of a bond to one of its atoms is too low, by up to about half where that atom is much the lighter.", "search": "The learned potential PET-MAD relaxed 32 starts, which were made by bringing the free molecule down onto the face, so a form that lies behind a barrier isn't among them. It then tried 16 changes to the lowest. Another learned potential relaxed 96 more starts. DFT relaxed 5 of the proposed structures.", "known_errors": ["Against 9 binding energies of H, O and small molecules on Ru, Rh and Ir, derived from measurements, the mean absolute error was 0.33 eV (29% of the mean size) in rev-vdW-DF2, 0.49 (43%) in r²SCAN+rVV10, 0.33 (29%) in optB88-vdW and 0.29 (25%) in RPBE. In rev-vdW-DF2, all of them were too strong. RPBE's error is mostly that of NH₃ and two alkanes, which it binds too weakly or not at all. In rev-vdW-DF2, 7 differences between them of over 0.2 eV (0.61 on average) were 25% off, and 100% had the right sign. So rev-vdW-DF2 missed our pass mark (0.2 eV and 25%, with differences under 50% off and 85% right in sign). Trends between faces are barely tested. No measured case had a halogen, a precursor or a large ligand, or was on Mo or a compound.", "A random 75 early fragments were searched again, about three times as hard and from another seed. In rev-vdW-DF2 that found a state over 0.1 eV lower (3% of a mean formation energy) in 6 of them, by at most 0.8 eV. The larger ones among them had had about 50 to 65 starts on PET-MAD, where later ones have 112."], "adsorption_energy_eV": {"reaction": "SiH4(g) → SiH4*", "rev-vdW-DF2": -0.27, "r²SCAN+rVV10": -0.28, "optB88-vdW": -0.31, "RPBE": 0.13, "range": "0.44 eV, 178% of their mean size (0.04 eV without RPBE)", "signs": "differ, but only by RPBE's"}, "desorption": {"about": "Whole, by detailed balance with an ideal gas, assuming that every collision sticks with no barrier, on 15 sites a nm². It may react sooner. The adsorbate's atoms vibrate harmonically on a rigid slab, with imaginary modes and those under 50 cm⁻¹ raised to that, which understates the entropy of what is loosely bound.", "°C": [200, 300, 400], "rev-vdW-DF2_zero_point_change_on_adsorbing_eV": 0.02, "free_energy_of_adsorption_at_10_Pa_eV": {"rev-vdW-DF2": [0.67, 0.85, 1.03], "r²SCAN+rVV10": [0.66, 0.84, 1.02], "optB88-vdW": [0.63, 0.81, 0.99]}, "log10_rate_constant_per_s": {"rev-vdW-DF2": [11.3, 11.6, 11.8], "r²SCAN+rVV10": [11.2, 11.5, 11.7], "optB88-vdW": [10.9, 11.3, 11.5], "range": [0.4, 0.3, 0.3]}, "unbound_at_this_structure_or_too_weakly_bound_for_a_rate_in": ["RPBE"]}, "in_rev-vdW-DF2": {"bonded": "no bond to the slab", "bonds_to_the_slab_Å": "none, and the nearest contact is 2.47 Å", "own_bonds_Å": {"Si1–H2": 1.49, "Si1–H3": 1.49, "Si1–H4": 1.51, "Si1–H5": 1.49}, "bader_charge_e": -0.01, "bader_charges_e": {"Si1": 2.6, "H2": -0.65, "H3": -0.66, "H4": -0.66, "H5": -0.65}, "work_function_eV": {"clean": 4.92, "with_it": 4.75}, "largest_move_of_a_slab_atom_Å": 0.04, "wavenumbers_cm-1": "42 46 70 106 144 188 853 859 866 923 927 2006 2158 2171 2184", "poses_and_their_eV_above_it_on_the_structures_mesh": [["no bond to the slab", 0.0], ["no bond to the slab", 0.05]], "structure_Å": "Si1 0.00 0.00 2.96; H2 -1.35 -0.57 3.23; H3 -0.11 1.39 2.42; H4 0.70 -0.85 1.92; H5 0.83 0.00 4.20"}, "run_times": ["a search for a fragment's poses with the learned potential PET-MAD (95 atoms): 354 s on 16 vCPUs (AMD EPYC).", "relaxations with a learned potential, and not DFT (95 atoms): 9 s on one shared H100.", "rev-vdW-DF2 relaxation of a slab, 6 runs (90 to 95 atoms): 40 to 414 s each on 16 vCPUs (AMD EPYC).", "rev-vdW-DF2 single point on a slab, with a search for lower electronic states, 3 runs (90 to 95 atoms): 27 to 363 s each on 16 vCPUs (AMD EPYC).", "r²SCAN+rVV10 single point on a slab, with a search for lower electronic states, 2 runs (90 to 95 atoms): 126 to 197 s each on 16 vCPUs (AMD EPYC).", "optB88-vdW single point on a slab, with a search for lower electronic states, 2 runs (90 to 95 atoms): 44 to 105 s each on 16 vCPUs (AMD EPYC).", "RPBE single point on a slab, with a search for lower electronic states, 2 runs (90 to 95 atoms): 29 to 59 s each on 16 vCPUs (AMD EPYC).", "rev-vdW-DF2 force constants of an adsorbate by finite differences in the DFT code (95 atoms): 499 s on 16 vCPUs (AMD EPYC)."]}